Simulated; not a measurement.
{"formula": "Ca2FeAlO5", "space_group": "Ima2", "property": "band gap and magnetic moments under pressure", "method": {"name": "r²SCAN+U (U = 2.5 eV on Fe), from cells of slightly less and more volume with the shape and atoms relaxed, at 0 K", "program": "dft", "known_error": "In our tests of r²SCAN on nine mostly stiff crystals without moments, the gap's dE/d ln V was on average 1.0 eV from the measured one and its dE/dP 7 meV per GPa, though a soft crystal's error per GPa can be many times that, and those tests say nothing of a magnet's slopes."}, "notes": ["The remaining notes are on the crystal's structure and ground state.", "In our tests on oxides, the gap in r²SCAN with a U missed measured ones by 0.5 eV on average, and was about as often too wide as too narrow.", "r²SCAN+U can choose the wrong magnetic order, or give one to a crystal that really has none."], "caution": "Some of these results are doubtful; see the notes after them.", "structure": {"cell": {"a": 14.342, "b": 5.625, "c": 5.359}, "sites": [["Ca", "8c", 0.1095, 0.0306, 0], ["Fe", "4a", 0, 0, 0.4899], ["Al", "4b", 0.25, 0.5757, 0.0312], ["O", "4b", 0.25, 0.6495, 0.3596], ["O", "8c", 0.0149, 0.7462, 0.2416], ["O", "8c", 0.1463, 0.0724, 0.4633]], "relaxed_in": "r²SCAN+U (U = 2.5 eV on Fe)", "starting_structure": "a calculated one from the Materials Project"}, "values": {"gap_slope_with_pressure_meV_per_GPa": -5.7, "gap_slope_with_log_volume_eV": 0.8, "least_direct_gap_slope_with_log_volume_eV": 0.98, "log_moment_slope_with_log_volume": 0.07, "hydrostatic_bulk_modulus_GPa": 142}, "ground_state": {"method": "r²SCAN+U", "program": "dft", "energy_above_hull_meV_per_atom": 0, "band_gap_eV": 2.27, "magnetic_order": "antiferromagnetic"}, "notes_on_the_results": {"notes": ["With 2% less and more volume (steps of 0.02 in ln V), and the shape and atoms relaxed, in the same magnetic order, the pressure changes by +2.96 and −2.70 GPa, which is a bulk modulus of 142 GPa. Each 1% of volume changes a by 0.41%, b by 0.26% and c by 0.33%.", "The r²SCAN+U gap changes by −17 meV when squeezed and by +15 meV when stretched, so dE/d ln V is 0.80 eV and dE/dP is −5.7 meV per GPa.", "The least direct gap changes by −21 meV when squeezed and by +18 meV when stretched, so its dE/d ln V is 0.98 eV and its dE/dP is −6.9 meV per GPa.", "The integral of the spin density's size, which is 0.50 μB per atom, changes by −0.14% when squeezed and by +0.13% when stretched, so d ln m/d ln V is 0.07.", "A slope of under 1 eV in the volume is within the method's error, so even its sign is unsure."]}, "run_times": {"this_property": ["r²SCAN+U relaxation in a fixed cell, 6 runs (18 atoms, 200 k-points, spin-polarised): from 31 s (1 step) to 73 s (5 steps) on 16 vCPUs (AMD EPYC), summing to 5.7 min.", "r²SCAN+U single point with band energies, 3 runs (18 atoms, 200 k-points, bands at 67 k-points, spin-polarised): 36 to 40 s each on 16 vCPUs (AMD EPYC), summing to 1.9 min.", "Together these used 2.0 vCPU-hours."]}}